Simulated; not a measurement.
{"formula": "CdTe", "space_group": "F-43m", "property": "point defect", "of": {"defect": "Te vacancy"}, "method": {"name": "r²SCAN+rVV10 supercell at one k-point, searched from several starting structures in PBEsol, corrected for its size, and set against HSE06's band edges, with the energies of the states that are stable or nearly so from a larger supercell of 128 atoms", "program": "VASP 6.6.1, with our DFT code for the band edges and the permittivity, and pydefect 0.10.1 for the correction", "known_error": "Seven anion vacancies' levels were 0.6 eV from measured ones on average; formation energies were 0.5 eV off for Schottky and Frenkel pairs, nearly all in halides, and a like calculation of neutral oxygen vacancies was 0.8 eV off; those tests had no larger supercell."}, "notes": ["Charges from +2 to 0 were calculated, in a supercell of 54 atoms whose images lie 13.8 Å apart. There, at one mean-value k-point, away from Γ, VASP relaxed seven defect structures with PBEsol, and then, with r²SCAN+rVV10, the best at each charge that the defect held. A relaxation stops, often at its first step in the second functional, once it is predicted to gain under 4 meV more in the first or 8 meV in the second, and that gain is counted. One that runs out of steps may have up to 50 meV left. The size correction (after Kumagai and Oba) uses a static permittivity of 10.5.", "Only the nearest neighbours are listed, so longer bonds may be left out.", "The remaining notes are on the crystal's structure and ground state.", "Without spin–orbit coupling, a narrow gap in r²SCAN+rVV10 of a compound of Sb, Te, Hg or Tl can be too wide as well as too narrow.", "With spin–orbit coupling a gap in r²SCAN+rVV10 is usually too narrow, so it needn't be nearer the real one than the gap without."], "caution": "Some of these results are doubtful; see the notes after them.", "structure": {"cell": {"a": 6.52}, "sites": [["Cd", "4a", 0, 0, 0], ["Te", "4c", 0.25, 0.25, 0.25]], "relaxed_in": "r²SCAN+rVV10", "starting_structure": "a measured one from the Crystallography Open Database"}, "values": {"host_band_gap_eV": 1.57, "stable_charges": [2, 0], "further_charges_may_be_stable": true, "transition_levels": [{"charges": "+2/0", "above_valence_band_eV": 0.79, "below_conduction_band_eV": 0.78}], "formation_energy_with_fermi_level_at_valence_band_top_eV": {"+2": 0.23, "0": 1.81}, "formation_energy_with_fermi_level_in_mid_gap_eV": 1.8, "growth_for_these_energies": {"favours_the_defect": "most", "chemical_potentials_from_elements_at_0_K_eV": {"Te": -1.03}, "in_equilibrium_with": ["elemental Cd"]}, "opposite_growth": {"chemical_potentials_from_elements_at_0_K_eV": {"Te": 0.0}, "in_equilibrium_with": ["elemental Te"], "adds_to_formation_energy_eV": 1.03}}, "ground_state": {"method": "r²SCAN+rVV10", "program": "our DFT code", "energy_above_hull_meV_per_atom": 0, "magnetic_order": "none"}, "notes_on_the_results": {"notes": ["Aligned by the mean electrostatic potential, HSE06's valence-band top lies 0.22 eV below r²SCAN+rVV10's, and its conduction-band bottom 0.19 eV above r²SCAN+rVV10's, whose gap is 1.17 eV with the supercell's settings. These values leave out spin–orbit coupling, which narrows the ground state's gap by 0.26 eV. Unless it is said below, a deep level stays put while those edges move, so its depth changes by that edge's shift.", "With r²SCAN+rVV10, VASP also relaxed the states that are stable or nearly so in a larger supercell, of 128 atoms whose images lie 18.4 Å apart, and corrected them likewise. That changed their energies by −0.01 eV at +2, +0.01 eV at +1, +0.05 eV at +1 with the electron trapped and −0.01 eV at 0. The results include those changes, while the structures, the relaxation that follows a capture and any other state's energy are the first cell's. Counting from the valence-band top, the first cell alone gave (+2/0) at 0.79 eV.", "The level (+2/0) takes more than one electron at once (negative U), and there the charge +1 lies 0.48 eV higher with its electron self-trapped (and its self-interaction taken out).", "At a charge of +2, its 4 nearest Cd (at first 2.82 Å away) move about 0.65 Å outwards. At a charge of 0, one Cd atom nearby moves 1.0 Å towards the site, and then has 1 Cd at 2.84 Å and 3 Te at 2.97 to 3.18 Å, while 3 other Cd atoms move 0.6 to 0.9 Å.", "The following capture's numbers are only for information, and aren't settled, since one of its two states is never stable. At a charge of +1 the defect can capture a hole from the valence-band top, which frees 1.27 eV. The atoms then move, by 13.2 amu^½ Å in mass-weighted distance, and give 0.98 eV to phonons, so the emission peaks at 0.29 eV. Of that relaxation, 0.12 eV is the correction for the cell's size, mostly for the ions' polarisation beyond it. The motion and its forces are only those within the cell. By the forces that set off that motion, the phonons' mean energy is 9 meV, and so the Huang–Rhys factor is 110. That makes the band 0.22 eV wide at half its height in the cold, and 0.53 eV at 300 K. The two states' parabolas cross 0.02 eV up, which is the classical barrier to capture without light. Any error in HSE06's gap passes into these energies. This capture is at the level (+2/+1), 1.27 eV above the valence-band top and 0.30 eV below the conduction-band bottom. That isn't among the levels above, since the state at a charge of +1 misses being stable by 0.48 eV where it comes nearest. In that state the electron traps itself. 40% of its orbital is on one Cd, with 31% in all on three Te nearby. The Cd's 3 bonds to Te, of 2.74 Å, lengthen by 0.18 Å. The Cd moves 1.14 Å relative to those neighbours.", "No run was made at a negative charge, since the search stops where PBEsol shows no level of the defect's own for more electrons, so such a state isn't ruled out.", "With the Fermi level at the valence-band top, the formation energy is 1.50 eV at a charge of +1. By these runs that charge is never stable."]}, "run_times": {"this_property": ["Our DFT code, r²SCAN single point, 2 runs (2 atoms): 2 s (5×5×5 k-mesh) and 3 s (8×8×8 k-mesh) on 4 vCPUs (Intel Xeon 6975P-C).", "Our DFT code, r²SCAN single point with band energies, 3 runs (2 atoms): from 3 s (7×7×7 k-mesh, bands at 4 k-points) to 5 s (5×5×5 k-mesh, bands at 2 k-points) on 4 vCPUs, summing to 12 s.", "Our DFT code, HSE06 single point (2 atoms, 6×6×6 k-mesh): 4 s on 16 vCPUs (AMD EPYC).", "Our DFT code, r²SCAN DFPT Γ-point phonons, permittivity and Born charges with their ground state (2 atoms, 7×7×7 k-mesh, 10×10×10 k-mesh for the density and further k-points of its own for the field's response): 36 s on 4 vCPUs (AMD EPYC).", "pydefect, finite-size charge corrections, 12 runs: 2 s each on 4 vCPUs (Intel Xeon), summing to 24 s.", "Its runs, timed or not, include those on the perfect crystal, and any on an element, but not those behind its hull of competing phases."]}}